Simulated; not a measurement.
{"formula": "EuMn4Al8", "space_group": "I4/mmm", "property": "magnetic ordering temperature, exchange couplings and magnons", "method": {"name": "r²SCAN+U (U = 5.4 eV on Eu) linear response, with a classical Monte Carlo", "program": "The DFT code and UppASD 6.0.2"}, "notes": ["The spins are turned slightly, with all the electrons free to relax, and the energy is mapped on E = −Σ J e·e over pairs of unit vectors, so a positive J favours parallel spins.", "The model leaves out anisotropy, which can hold a collinear order against a small gain.", "The Curie–Weiss temperature is much rougher than an ordering temperature, and can have the wrong sign where couplings compete.", "A coupling's neighbours are the number of such pairs that an atom of its first site has, on average.", "The remaining notes are on the crystal's structure and ground state.", "r²SCAN puts Eu's filled 4f levels too high, which narrows the gap of a compound of divalent Eu or closes it, and its volume can be 5% too small. It also binds trivalent Eu too weakly, by about 0.6 eV for each Eu atom beyond its usual error, in our test against measurement.", "r²SCAN can give a metal moments that are too large, or that the real one lacks, and can choose the wrong order."], "caution": "Some of these results are doubtful; see the notes after them.", "values": {"curie_temperature_K": null, "mean_field_temperature_K": null, "curie_weiss_temperature_K": -363, "model_keeps_the_order": false, "magnon_bandwidth_meV": null, "mean_spins_with_what_they_induce_μB": {"Eu": 7.16, "Mn": 2.9}, "chief_couplings": [{"pair": "Mn–Mn", "distance_Å": 2.61, "neighbours": 2, "spins": "parallel", "J_meV": -162.0}, {"pair": "Mn–Mn", "distance_Å": 4.46, "neighbours": 4, "spins": "parallel", "J_meV": 19.3}, {"pair": "Mn–Mn", "distance_Å": 5.17, "neighbours": 4, "spins": "parallel", "J_meV": 21.9}, {"pair": "Mn–Mn", "distance_Å": 5.17, "neighbours": 4, "spins": "parallel", "J_meV": -2.1}, {"pair": "Mn–Mn", "distance_Å": 5.23, "neighbours": 2, "spins": "parallel", "J_meV": 16.5}, {"pair": "Mn–Mn", "distance_Å": 6.87, "neighbours": 8, "spins": "parallel", "J_meV": -6.2}, {"pair": "Mn–Mn", "distance_Å": 7.84, "neighbours": 2, "spins": "parallel", "J_meV": 17.6}, {"pair": "Eu–Mn", "distance_Å": 3.41, "neighbours": 8, "spins": "opposed", "J_meV": -14.4}]}, "structure": {"cell": {"a": 8.912, "c": 5.228}, "sites": [["Eu", "2a", 0, 0, 0], ["Mn", "8f", 0.25, 0.25, 0.25], ["Al", "8i", 0.3437, 0, 0], ["Al", "8j", 0.272, 0.5, 0]], "relaxed_in": "r²SCAN", "starting_structure": "a calculated one from the Open Quantum Materials Database"}, "ground_state": {"method": "r²SCAN", "program": "dft", "energy_above_hull_meV_per_atom": 12, "magnetic_order": "ferrimagnetic", "kind_of_order_is_decided_in_this_method": false}, "notes_on_the_results": {"notes": ["Europium's couplings are weak, so they can be sensitive to the PAW data, to the U, and to the orbitals on which that acts, which here are orthogonalised pseudo-atomic ones.", "In this calculation it is a metal.", "All of one atom's couplings add up to: Eu +58.8, Mn −135 meV. In such a sum each counts as positive where it favours this order. The model fades them out between 12 and 24 Å, and each sum is of the faded ones, though the chief couplings are given whole. Couplings that aren't listed change these sums markedly. In the model, parallel spins lie 25 meV per spin above this order, with the structure held.", "Cooled in UppASD, the model ends in a spiral or canted state, 210 meV per spin below this order. In that state the Mn–Mn pairs at 2.61 Å that are parallel in this order have a mean cosine of −0.99, and the Mn–Mn pairs at 4.46 Å that are parallel in this order have a mean cosine of −0.99.", "In a classical Monte Carlo (UppASD) the cooled state orders at 787 K, against 1530 K in mean field. Since that state isn't the collinear order that was calculated, neither of its temperatures is given as a value. Couplings from small turns may not hold so far from the calculated order, so they suggest only that turning some spins would lower it. In a ferrimagnet the Curie–Weiss temperature describes only the susceptibility far above the transition, and says little about the transition itself.", "The response is on a k-mesh of 640 points, with a smearing of 0.1 eV.", "A metal's distant couplings converge slowly. In our test on 142 metals of up to 16 atoms, by the force theorem, a k-mesh 1.5 times as fine, with the couplings faded out by 36 Å, changed the mean-field temperature by a median 1%. It changed those stiffnesses and magnon speeds that we would give as values by a median 3%, and one in ten by over 14%, and it reversed the order's stability against small turns in 9 of the metals.", "The remaining notes are on the crystal's structure and ground state.", "The magnetic order is undecided, since the lowest states are too close to rank with confidence.", "A non-collinear magnetic order, of which none was calculated, is likely to be lower."]}, "run_times": {"this_property": ["r²SCAN+U single point (13 atoms, 81 k-points, spin-polarised, light settings): 14 s on 4 vCPUs (AMD EPYC).", "r²SCAN+U single point with exchange couplings (13 atoms, 640 k-points, spin-polarised): 9.1 min on 16 vCPUs (Intel Xeon).", "UppASD, classical Heisenberg Monte Carlo temperature scan with the model's ground state (5 spins and 3,486 couplings per cell, supercells of some thousands of spins): 4.7 min on 4 vCPUs (Intel Xeon).", "Together these used 2.7 vCPU-hours."]}}